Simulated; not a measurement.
{"step": "AlCl3F* → AlCl3* + F*", "face": "IrAl(110)", "about": "Part of a network of reactions for the thermal atomic layer deposition of IrAl on itself. The slab was cut from the crystal at rev-vdW-DF2's lattice (a = 3.006 Å), and is 6.5 Å thick, with its lowest 50% of atoms held and Al and Ir outermost. In rev-vdW-DF2 it had the lowest surface energy, by only 1 to 3%, of 8 endings of 5 low-index faces that aren't polar, each in its smallest cell, at chemical potentials midway between those of the film's equilibria with its two neighbouring solids. In rev-vdW-DF2's tests of this slab with Cl, CO and an adatom, a finer k-mesh than the energies' moved an energy of adsorption by up to 0.04 eV (2.2%), a wider cell (where the site was the same) by 0.02 eV (1.0%), and more held layers by 0.08 eV (4.1%), where the percentages are of those energies' mean size.", "method": "Plane-wave PAW DFT in our DFT code. rev-vdW-DF2 made the structures and vibrations, from starts that learned potentials proposed, and r²SCAN+rVV10, optB88-vdW and RPBE are single points on those structures. optB88-vdW is close kin to rev-vdW-DF2, so their agreement shows little, and RPBE has no dispersion, so it binds large fragments too weakly. A star marks what is adsorbed. Each fragment is alone in its cell on a clean face, where a film that grows is crowded and rough. Energies are electronic, with no zero-point energy unless they say so. The slab is Al32Ir32, with its lowest 32 atoms held, in a cell of 1.02 nm² by 25 Å, with a dipole correction. Its k-mesh is 2×2 shifted for structures and 3×3 for energies, which are extrapolated from a Gaussian smearing of 0.2 eV. Each energy had a search for lower electronic states. rev-vdW-DF2's also tested for a magnet, and the other methods have spin only where it found one. Wavenumbers are with the slab held still, so by the reduced mass the stretch of a bond to one of its atoms is too low, by up to about half where that atom is much the lighter. Reactants and products are each at their lowest found, and apart, from runs that aren't among those timed here. For a metal complex that any cycle doses, a whole silane, H2, O2, O3 and N2O, that is only among the forms in which it lands from the gas. Atoms count as bonded within 1.22 times the sum of their covalent radii plus 0.1 Å, and hollows of different stacking aren't told apart.", "search": "The learned potential PET-MAD began 18 scans and 40 guesses with the bonds half made, and refined the lowest, which it also tried at 24 other places. Another learned potential climbed from 32 copies of the lowest tops. DFT tried 2 of the lowest paths, and a lower one may exist. Moves between sites and conformers are taken to be faster than the step. One calculator jumped between all these structures, which is the likely cause of any warning on its trajectory's energy.", "known_errors": ["Against 15 barriers of small molecules on Ru, Rh, Ir and NiAl, derived from measurements (three are those of functionals that match molecular beams, one of them RPBE), the mean absolute error was 0.41 eV (46% of the mean size) in rev-vdW-DF2, 0.50 (55%) in r²SCAN+rVV10, 0.35 (39%) in optB88-vdW and 0.16 (18%) in RPBE. On average rev-vdW-DF2 put the 7 from the gas 0.56 eV (77%) too low, the 5 splittings on the surface 0.29 eV (31%) too low and the 3 recombinations 0.28 eV (22%) too high. In rev-vdW-DF2, 29 differences between them of over 0.2 eV (0.87 on average) were 58% off, and 86% had the right sign. So rev-vdW-DF2 missed our pass mark (0.2 eV and 25%, with differences under 50% off and 85% right in sign). RPBE met it. Trends between faces are barely tested. No measured case had a halogen, a precursor or a large ligand, or was on Mo or a silicide.", "In all 26 whole reactions that were checked against tabulated enthalpies (of metal halides, carbonyls and RuO₄), all four methods put the way from the gaseous precursor to the film too far uphill, by a mean 1.6 to 1.9 eV a molecule (47% to 57% of the mean size). Their spread doesn't show this error, and how it's shared among the steps is unknown.", "A random 162 steps were searched again on PET-MAD alone, about three times as hard and from another seed. In rev-vdW-DF2 its top was over 0.1 eV lower (about 14% of a typical barrier) in 24, and that much higher in 11. Only 10 of the lower ones were converged saddles that lead to the products, and those were at most 0.5 eV lower.", "As a test of the program alone, VASP made r²SCAN+rVV10 single points on the same structures for 1099 steps of smaller fragments without spin. Its barriers differed from our DFT code's by a mean 0.004 eV (0.6% of their mean size), and by at most 0.03."], "outcome": "On the lowest proposed path DFT couldn't converge this step's saddle, so the barrier is only an estimate, which may be too high or too low. The top is no stationary point: DFT relaxed it with its reacting coordinates held where PET-MAD's path was highest, and with springs on any other bond within the adsorbate that was about to part. ", "reaction_energy_eV": {"rev-vdW-DF2": 0.3, "r²SCAN+rVV10": 0.51, "optB88-vdW": 0.28, "RPBE": 0.2, "range": "0.31 eV, 96% of their mean size (0.23 eV without RPBE)", "signs": "agree"}, "in_rev-vdW-DF2": {"apart": {"AlCl3F*": "Cl to 1 Ir (×2); F to 1 Al", "AlCl3*": "Al to 1 Al and 1 Ir; Cl to 1 Ir; Cl to 1 Al", "F*": "F to 1 Al"}, "at_the_top": {"bonds_to_the_slab_Å": {"Al1–Ir(s)": [2.62, 2.63], "Al1–Al(s)": [2.81], "Cl2–Ir(s)": [2.67], "Cl4–Ir(s)": [2.66], "F5–Al(s)": [1.72]}, "own_bonds_Å": {"Al1–Cl2": 2.2, "Al1–Cl3": 2.18, "Al1–Cl4": 2.2}, "bader_charge_e": -0.7, "bader_charges_e": {"Al1": 2.28, "Cl2": -0.64, "Cl3": -0.8, "Cl4": -0.64, "F5": -0.89}, "work_function_eV": {"clean": 5.22, "with_it": 5.45}, "d_band_centre_of_the_bonded_atoms_when_clean_eV": -1.69, "largest_move_of_a_slab_atom_Å": 0.18, "wavenumbers_cm-1": "80i 51 52 77 91 93 132 146 190 201 243 323 428 479 521", "structure_Å": "Al1 0.00 0.00 2.01; Cl2 -1.78 -1.21 2.48; Cl3 1.63 -1.17 2.87; Cl4 0.59 2.07 2.47; F5 -2.15 1.53 1.77; Al(s) 1.60 -1.12 -0.02; Ir(s) 0.72 1.40 -0.10; Ir(s) -1.08 -1.13 -0.10; Al(s) -2.05 1.46 0.05"}}, "run_times": ["a search for a fragment's poses with the learned potential PET-MAD (69 atoms): 263 s on 16 vCPUs (AMD EPYC).", "a search for a step's saddles with the learned potential PET-MAD (69 atoms): 1,541 s on 16 vCPUs (Intel Xeon).", "rev-vdW-DF2 search for a saddle and its ends in our DFT code, with the learned potential PET-MAD choosing the steps, 2 runs (69 atoms): 421 to 4,012 s each on 16 vCPUs (AMD EPYC, Intel Xeon).", "rev-vdW-DF2 relaxation of a slab in our DFT code (64 atoms): 18 s on 16 vCPUs (AMD EPYC).", "rev-vdW-DF2 single point on a slab in our DFT code, with a search for lower electronic states, 3 runs (64 to 69 atoms): 13 to 193 s each on 16 vCPUs (AMD EPYC).", "r²SCAN+rVV10 single point on a slab in our DFT code, with a search for lower electronic states, 2 runs (64 to 69 atoms): 79 to 163 s each on 16 vCPUs (AMD EPYC, Intel Xeon).", "optB88-vdW single point on a slab in our DFT code, with a search for lower electronic states, 2 runs (64 to 69 atoms): 30 to 50 s each on 16 vCPUs (AMD EPYC, Intel Xeon).", "RPBE single point on a slab in our DFT code, with a search for lower electronic states, 2 runs (64 to 69 atoms): 19 to 26 s each on 16 vCPUs (AMD EPYC).", "searches for saddles and their ends with a learned potential, and not DFT (69 atoms): 5 s on one shared H100.", "rev-vdW-DF2 force constants of an adsorbate by finite differences in our DFT code (69 atoms): 268 s on 16 vCPUs (AMD EPYC)."]}